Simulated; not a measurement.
{"material": "Co(0001) on GeO₂(101) (rutile structure)", "family": "metal films on oxides and halides", "design": {"metal": "Co(0001)", "substrate": "r-GeO2(101)"}, "interface": "Co(0001) on GeO₂(101) (rutile structure)", "metal_structure": "hcp", "model": "A clean film on a clean face, at 0 K. It is strained to a common cell with at least six of its atoms to a layer, and never to a smaller one or a multiple of that, even where the two lattices match, so it usually meets the face at many different sites. The work of adhesion is the work to part them, or twice the metal's surface energy if that is less. The contact angle follows from it by the Young–Dupré equation.", "method": "r²SCAN+rVV10 with PAW at 450 eV, in the DFT code. The learned potential PET-MAD searched for the face's reconstruction and the film's placing, and DFT relaxed the lowest that it found, with the ceramic's lower half held and the film's outer layers rigid. There is no dipole correction. Each material's crystal and surface energy, and an insulator's band edges, were calculated once beforehand, and aren't among this design's timed runs.", "check_against_measurements": {"summary": "The work of adhesion was compared with published wetting, mostly read at second hand (Harding 1970, Ogino 1973, Li 1992, Gladkikh 2015, and others). Nearly all is of liquid drops, whose works were divided by 0.78, the median ratio of the liquids' measured tensions to the calculated surface energies. On 46 pairs, changes were 0.73 J/m² off, against 0.84 for predicting none, but changes of substrate alone were no better than predicting none, and Fe, Co and Ni on silica came out about 1 J/m² too low. So the least change is supported only for a change of metal. A single contact angle, fitted to all pairs, does better, at 0.60. Pairs that reacted in the laboratory were left out, though some are allowed here, such as Ti on MgO. The angle was not scored, and the height and the barrier are unchecked. Three pairs that were found later, on Y₂O₃ and BaTiO₃, were missed by 0.4 to 0.6 J/m², and leave those figures nearly as they are. Only 16 of the listed crystals were compared, so the rest are unchecked, as are films of Sb, Bi and compounds.", "properties": {"work of adhesion": {"bar": "missed, with an error in a change of 0.73 J/m² where at most 0.45 was allowed, and 73% of signs right where 80% were needed", "least_change_taken_as_resolved": "0.8 J/m²"}}, "failed": {"a work of adhesion's change between two substrates": "an error in a change of 0.68 J/m², against a bar of 0.45 and 0.60 for predicting no change"}}, "warnings": ["A barrier below about 1 eV may be no barrier at all, since r²SCAN's Fermi level stops near its own conduction edge, which lies up to 0.8 eV below HSE06's.", "The pair was screened for reactions by a potential with no spin, which can miss this metal's."], "work_of_adhesion_J_per_m2": 2.13, "work_to_part_J_per_m2": 2.13, "work_to_part_before_sides_relax_J_per_m2": 3.54, "work_to_part_by_PET_MAD_J_per_m2": 2.02, "given_back_as_sides_relax_J_per_m2": {"film": 0.16, "ceramic": 1.25}, "contact_angle_degrees": 99, "metal_surface_energy_J_per_m2": 2.55, "ceramic_surface_energy_mean_of_both_faces_J_per_m2": 2.03, "first_layer_above_highest_ceramic_atom_angstrom": 1.48, "first_layer_to_nearest_ceramic_atom": {"Co–O": {"least_angstrom": 1.99, "mean_angstrom": 2.12, "film_atoms": 13, "film_atoms_near_the_least": 12, "near_means_within_angstrom": 0.35}, "Co–Ge": {"least_angstrom": 2.48, "mean_angstrom": 2.77, "film_atoms": 13, "film_atoms_near_the_least": 8, "near_means_within_angstrom": 0.35}}, "in_the_top_angstrom_of_a_cell_of_the_bare_face": "2 O and 2 Ge", "area_angstrom2": 69.3, "film_principal_strains": [0.0664, -0.0501], "angle_as_laid_between_film_shortest_in_plane_bond_and_face_shortest_repeat_degrees": 9.7, "k_mesh": [4, 3, 1], "electron_barrier_with_HSE06_edges_eV": 0.78, "ceramic_HSE06_gap_on_its_mesh_eV": 3.82, "barrier_range_over_the_middle_atoms_eV": 0.58, "barrier_definition": "The bulk's HSE06 conduction edge, lined up on the electrostatic potential at the slab's middle atoms, less the slab's r²SCAN+rVV10 Fermi level. The range is the span of those atoms' line-ups. That span is between single sites of a thin, relaxed slab, and isn't the mean's error. In 173 test designs the innermost atoms alone moved the mean by at most about 0.25 eV.", "bulk_HSE06_and_r2SCAN_edges_seconds_on_16_CPUs": 10, "structure_relaxed_by_PET_MAD": {"cell_angstrom": [[-5.251, 4.398, 0.0], [-5.251, -8.795, 0.0], [0.0, 0.0, 27.264]], "elements": ["O", "O", "O", "O", "O", "O", "Ge", "Ge", "Ge", "Ge", "Ge", "Ge", "O", "O", "O", "O", "O", "O", "O", "O", "O", "O", "O", "O", "Ge", "Ge", "Ge", "Ge", "Ge", "Ge", "O", "O", "O", "O", "O", "O", "O", "O", "O", "O", "O", "O", "Ge", "Ge", "Ge", "Ge", "Ge", "Ge", "O", "O", "O", "O", "O", "O", "O", "O", "O", "O", "O", "O", "Ge", "Ge", "Ge", "Ge", "Ge", "Ge", "O", "O", "O", "O", "O", "O", "Co", "Co", "Co", "Co", "Co", "Co", "Co", "Co", "Co", "Co", "Co", "Co", "Co", "Co", "Co", "Co", "Co", "Co", "Co", "Co", "Co", "Co", "Co", "Co", "Co", "Co", "Co", "Co", "Co", "Co", "Co", "Co", "Co", "Co", "Co", "Co", "Co", "Co", "Co", "Co", "Co", "Co", "Co", "Co", "Co", "Co", "Co", "Co", "Co", "Co", "Co", "Co"], "positions_angstrom": [[-4.482, -5.85, 5.5], [-4.482, 2.945, 5.5], [-4.482, -1.453, 5.5], [-7.107, -0.744, 5.5], [-7.107, -5.141, 5.5], [-1.856, -0.744, 5.5], [-5.96, -1.858, 6.359], [-5.96, -6.256, 6.359], [-5.96, 2.539, 6.359], [-8.584, -4.736, 6.359], [-3.334, -0.338, 6.359], [-3.334, -4.736, 6.359], [-7.234, -2.987, 7.022], [-1.984, 1.41, 7.022], [-1.984, -2.987, 7.022], [-9.86, -3.606, 7.022], [-4.609, 0.791, 7.022], [-4.609, -3.606, 7.022], [-5.839, -1.297, 8.082], [-5.839, -5.695, 8.082], [-5.839, 3.101, 8.082], [-3.214, -5.298, 8.081], [-8.464, -5.298, 8.081], [-3.214, -0.901, 8.081], [-7.322, -2.256, 8.756], [-7.322, -6.653, 8.756], [-2.072, -2.256, 8.756], [-9.948, -4.34, 8.756], [-4.697, 0.057, 8.756], [-4.697, -4.34, 8.756], [-8.826, -3.053, 9.501], [-3.576, 1.344, 9.501], [-3.576, -3.053, 9.501], [-6.201, -3.543, 9.501], [-6.201, -7.941, 9.501], [-6.201, 0.854, 9.501], [-7.383, -1.375, 10.47], [-7.386, -5.755, 10.447], [-2.129, -1.373, 10.444], [-4.752, -5.219, 10.461], [-4.759, 3.564, 10.437], [-4.767, -0.828, 10.45], [-8.888, -2.212, 11.197], [-3.646, 2.19, 11.136], [-3.642, -2.186, 11.16], [-6.269, -4.388, 11.177], [-1.014, 0.007, 11.156], [-6.299, 0.006, 11.165], [-7.732, -3.564, 12.02], [-2.527, 0.829, 11.88], [-2.535, -3.54, 11.973], [-5.122, -7.45, 11.949], [-5.157, 1.35, 11.898], [-5.15, -2.988, 11.94], [-6.317, -0.779, 12.89], [-6.242, -5.229, 12.846], [-1.045, -0.837, 12.825], [-3.676, -5.75, 12.875], [-3.711, 3.012, 12.803], [-3.672, -1.3, 12.848], [-5.201, -6.563, 13.642], [-5.244, 2.232, 13.546], [-5.199, -2.042, 13.571], [-7.824, -4.653, 13.645], [-2.566, -0.009, 13.594], [-7.888, -0.032, 13.673], [-6.574, -2.899, 14.686], [-6.781, -7.421, 14.194], [-6.744, 1.558, 14.386], [-9.238, -3.564, 14.389], [-4.114, 0.879, 14.342], [-4.172, -3.402, 14.401], [-8.837, 1.757, 16.064], [-6.314, 0.758, 16.048], [-9.126, 4.123, 15.878], [-10.726, 0.368, 15.74], [-8.246, -0.584, 15.997], [-11.182, 2.809, 15.926], [-10.356, -1.888, 16.039], [-8.129, -2.896, 15.836], [-12.263, -3.282, 16.01], [-9.974, -4.356, 15.964], [-12.754, -0.922, 15.944], [-12.078, -5.731, 15.805], [-9.466, -6.702, 15.85], [-10.235, 1.731, 17.893], [-7.733, 0.722, 17.893], [-10.578, 4.072, 17.833], [-12.181, 0.374, 17.79], [-9.789, -0.6, 17.856], [-7.389, -1.68, 17.861], [-11.806, -1.998, 17.89], [-9.382, -3.026, 17.869], [-13.799, -3.367, 17.86], [-11.415, -4.424, 17.817], [-8.967, -5.401, 17.813], [-8.194, 3.088, 17.817], [-10.931, -6.735, 17.852], [-8.73, 1.776, 19.76], [-6.307, 0.761, 19.76], [-9.134, 4.144, 19.76], [-10.75, 0.423, 19.76], [-8.326, -0.592, 19.76], [-11.153, 2.791, 19.76], [-10.346, -1.945, 19.76], [-7.922, -2.96, 19.76], [-12.365, -3.298, 19.76], [-9.942, -4.313, 19.76], [-12.769, -0.93, 19.76], [-11.961, -5.666, 19.76], [-9.538, -6.681, 19.76], [-10.211, 1.663, 21.764], [-7.788, 0.648, 21.764], [-10.615, 4.031, 21.764], [-12.23, 0.31, 21.764], [-9.807, -0.705, 21.764], [-7.384, -1.72, 21.764], [-11.827, -2.058, 21.764], [-9.403, -3.073, 21.764], [-13.846, -3.411, 21.764], [-11.423, -4.426, 21.764], [-8.999, -5.441, 21.764], [-8.192, 3.016, 21.764], [-11.019, -6.794, 21.764]]}, "structure_relaxed_by_DFT": {"cell_angstrom": [[-5.251, 4.398, 0.0], [-5.251, -8.795, 0.0], [0.0, 0.0, 27.264]], "elements": ["O", "O", "O", "O", "O", "O", "Ge", "Ge", "Ge", "Ge", "Ge", "Ge", "O", "O", "O", "O", "O", "O", "O", "O", "O", "O", "O", "O", "Ge", "Ge", "Ge", "Ge", "Ge", "Ge", "O", "O", "O", "O", "O", "O", "O", "O", "O", "O", "O", "O", "Ge", "Ge", "Ge", "Ge", "Ge", "Ge", "O", "O", "O", "O", "O", "O", "O", "O", "O", "O", "O", "O", "Ge", "Ge", "Ge", "Ge", "Ge", "Ge", "O", "O", "O", "O", "O", "O", "Co", "Co", "Co", "Co", "Co", "Co", "Co", "Co", "Co", "Co", "Co", "Co", "Co", "Co", "Co", "Co", "Co", "Co", "Co", "Co", "Co", "Co", "Co", "Co", "Co", "Co", "Co", "Co", "Co", "Co", "Co", "Co", "Co", "Co", "Co", "Co", "Co", "Co", "Co", "Co", "Co", "Co", "Co", "Co", "Co", "Co", "Co", "Co", "Co", "Co", "Co", "Co"], "positions_angstrom": [[-4.482, -5.85, 5.5], [-4.482, 2.945, 5.5], [-4.482, -1.453, 5.5], [-7.107, -0.744, 5.5], [-7.107, -5.141, 5.5], [-1.856, -0.744, 5.5], [-5.96, -1.858, 6.359], [-5.96, -6.256, 6.359], [-5.96, 2.539, 6.359], [-8.584, -4.736, 6.359], [-3.334, -0.338, 6.359], [-3.334, -4.736, 6.359], [-7.234, -2.987, 7.022], [-1.984, 1.41, 7.022], [-1.984, -2.987, 7.022], [-9.86, -3.606, 7.022], [-4.609, 0.791, 7.022], [-4.609, -3.606, 7.022], [-5.839, -1.297, 8.082], [-5.839, -5.695, 8.082], [-5.839, 3.101, 8.082], [-3.214, -5.298, 8.081], [-8.464, -5.298, 8.081], [-3.214, -0.901, 8.081], [-7.322, -2.256, 8.756], [-7.322, -6.653, 8.756], [-2.072, -2.256, 8.756], [-9.948, -4.34, 8.756], [-4.697, 0.057, 8.756], [-4.697, -4.34, 8.756], [-8.826, -3.053, 9.501], [-3.576, 1.344, 9.501], [-3.576, -3.053, 9.501], [-6.201, -3.543, 9.501], [-6.201, -7.941, 9.501], [-6.201, 0.854, 9.501], [-7.382, -1.374, 10.448], [-7.392, -5.745, 10.431], [-2.127, -1.366, 10.437], [-4.759, -5.234, 10.436], [-4.766, 3.564, 10.427], [-4.76, -0.836, 10.434], [-8.884, -2.194, 11.195], [-3.647, 2.205, 11.153], [-3.62, -2.197, 11.175], [-6.27, -4.388, 11.164], [-1.028, -0.003, 11.17], [-6.281, -0.01, 11.181], [-7.757, -3.546, 11.988], [-2.531, 0.854, 11.9], [-2.526, -3.569, 11.945], [-5.146, -7.453, 11.91], [-5.167, 1.365, 11.873], [-5.143, -3.024, 11.887], [-6.308, -0.838, 12.867], [-6.284, -5.221, 12.809], [-1.06, -0.796, 12.86], [-3.715, -5.763, 12.868], [-3.741, 3.055, 12.811], [-3.682, -1.313, 12.83], [-5.285, -6.575, 13.547], [-5.257, 2.207, 13.531], [-5.196, -2.148, 13.53], [-7.835, -4.549, 13.645], [-2.603, 0.028, 13.631], [-7.863, -0.053, 13.695], [-6.535, -2.986, 14.508], [-6.874, -7.244, 14.282], [-6.706, 1.447, 14.335], [-9.511, -3.422, 14.506], [-4.165, 0.859, 14.312], [-4.12, -3.461, 14.324], [-8.778, 1.578, 16.118], [-6.378, 0.461, 16.064], [-9.256, 3.874, 15.882], [-10.652, 0.057, 15.724], [-8.277, -0.859, 16.07], [-11.215, 2.532, 16.08], [-10.226, -2.24, 16.096], [-8.005, -3.24, 15.973], [-12.347, -3.639, 16.108], [-10.006, -4.712, 15.94], [-12.692, -1.264, 15.83], [-12.038, -5.943, 15.843], [-9.486, -6.941, 16.056], [-9.929, 2.09, 18.035], [-7.513, 1.043, 18.034], [-10.308, 4.446, 17.995], [-11.919, 0.685, 17.929], [-9.568, -0.3, 17.967], [-7.097, -1.318, 18.061], [-11.554, -1.659, 17.961], [-9.077, -2.675, 18.066], [-13.548, -3.007, 18.03], [-11.083, -4.032, 18.013], [-8.696, -5.043, 17.907], [-7.899, 3.421, 17.932], [-10.774, -6.387, 17.956], [-8.763, 1.415, 20.018], [-6.34, 0.4, 20.018], [-9.167, 3.783, 20.018], [-10.782, 0.062, 20.018], [-8.359, -0.953, 20.018], [-11.186, 2.43, 20.018], [-10.378, -2.306, 20.018], [-7.955, -3.321, 20.018], [-12.398, -3.659, 20.018], [-9.974, -4.674, 20.018], [-12.802, -1.291, 20.018], [-11.994, -6.027, 20.018], [-9.571, -7.042, 20.018], [-10.244, 1.302, 22.021], [-7.82, 0.288, 22.021], [-10.648, 3.67, 22.021], [-12.263, -0.051, 22.021], [-9.84, -1.066, 22.021], [-7.417, -2.08, 22.021], [-11.859, -2.419, 22.021], [-9.436, -3.434, 22.021], [-13.879, -3.772, 22.021], [-11.455, -4.787, 22.021], [-9.032, -5.802, 22.021], [-8.224, 2.656, 22.021], [-11.052, -7.155, 22.021]]}, "run_times": ["search of a film's placings with PET-MAD (124 atoms): 97 s on 16 vCPUs (Intel Xeon).", "r²SCAN+rVV10 relaxation of a slab (124 atoms): 1,848 s on 60 vCPUs (Intel Xeon).", "r²SCAN+rVV10 relaxation of a slab, 4 runs (52 to 72 atoms): 63 to 4,030 s each on 16 vCPUs (AMD EPYC, Intel Xeon).", "r²SCAN+rVV10 levels of a slab (124 atoms): 207 s on 60 vCPUs (Intel Xeon)."]}